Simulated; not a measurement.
{"formula": "ScAl7N8", "space_group": "Cm", "property": "point defect", "of": {"defect": "Al vacancy", "site": ["Al", "2a", 0.5068, 0, 0.0055]}, "method": {"name": "HSE06 supercell at one k-point, with the atoms relaxed from where r²SCAN left them after a search in PBEsol, and corrected for its size, with r²SCAN's changes of energy in a larger supercell of 128 atoms", "program": "VASP 6.6.1, with our DFT code for the band gap and the permittivities, and pydefect 0.10.1 for the correction", "known_error": "This sort of defect wasn't checked systematically, but donors' levels deeper than 0.1 eV were 0.3 eV from measured ones on average, and anion vacancies' 0.5 eV; it binds localised holes less deeply than our study in r²SCAN, by up to 2 eV in the widest gaps; those tests had no larger supercell and no relaxation in the hybrid."}, "notes": ["At a charge of −1 or above, the vacancy's holes can bond the anions around it in many ways. So further starting structures brought those anions together, or moved one towards the empty site. The most promising new structures, if any, were also relaxed in r²SCAN, and count where it finds them clearly lower. A still lower one isn't ruled out.", "The remaining notes are on the crystal's structure and ground state.", "The gap in r²SCAN is typically 20 to 30% too narrow, by our tests."], "caution": "Some of these results are doubtful; see the notes after them.", "structure": {"cell": {"a": 10.037, "b": 6.321, "c": 7.426, "beta": 132.42}, "sites": [["Sc", "2a", 0, 0, 0], ["Al", "2a", 0.0914, 0, 0.6677], ["Al", "2a", 0.5068, 0, 0.0055], ["Al", "2a", 0.5827, 0, 0.6645], ["Al", "4b", 0.2544, 0.253, 0.5017], ["Al", "4b", 0.3413, 0.2476, 0.1728], ["N", "2a", 0.2063, 0, 1.0004], ["N", "2a", 0.2828, 0, 0.6683], ["N", "2a", 0.7004, 0, 0.0034], ["N", "2a", 0.762, 0, 0.6476], ["N", "4b", 0.0329, 0.2643, 0.1804], ["N", "4b", 0.4455, 0.2523, 0.5033]], "relaxed_in": "r²SCAN", "starting_structure": "an ordered model of a disordered alloy, made by putting other elements into a structure from the Materials Project or the Crystallography Open Database and relaxing it with the learned potential PET-OMat"}, "values": {"host_band_gap_eV": 5.38, "stable_charges": [3, 2, 0, -1, -2, -3], "further_charges_may_be_stable": true, "transition_levels": [{"charges": "+3/+2", "above_valence_band_eV": 1.27, "below_conduction_band_eV": 4.11}, {"charges": "+2/0", "above_valence_band_eV": 1.36, "below_conduction_band_eV": 4.02}, {"charges": "0/-1", "above_valence_band_eV": 1.71, "below_conduction_band_eV": 3.67}, {"charges": "-1/-2", "above_valence_band_eV": 2.28, "below_conduction_band_eV": 3.1}, {"charges": "-2/-3", "above_valence_band_eV": 2.78, "below_conduction_band_eV": 2.6}], "capture_of_a_carrier": {"charge_before": -2, "captures": "electron", "zero_phonon_line_eV": 2.6, "relaxation_energy_eV": 0.65, "mean_phonon_energy_meV": 76, "huang_rhys_factor": 8.5, "classical_barrier_to_nonradiative_capture_eV": 1.48, "emission_peak_if_radiative_eV": 1.95, "emission_width_at_300_K_eV": 0.55}}, "ground_state": {"method": "r²SCAN", "program": "our DFT code", "energy_above_hull_meV_per_atom": 84, "magnetic_order": "none"}, "notes_on_the_results": {"notes": ["Charges from +3 to −3 were calculated, in a supercell of 64 atoms whose images lie 9.8 Å apart. There, at one mean-value k-point, away from Γ, VASP relaxed 135 defect structures with PBEsol, and then, with r²SCAN, the best at each charge that the defect held. A relaxation stops, often at its first step in the second functional, once it is predicted to gain under 4 meV more in the first or 8 meV in the second, and that gain is counted. One that runs out of steps may have up to 50 meV left. The size correction (after Kumagai and Oba) uses a static permittivity of 8.4 to 10.0 by axis. Each of three sites of Al had its own search through the charges. The numbers here are for the site Al2, on which the defect costs least in r²SCAN, to within 0.1 eV, in mid-gap. Of the five sites that Al has, only three were calculated.", "VASP then relaxed the perfect cell and eight of the defect's structures in HSE06, on the same lattice. The perfect cell's atoms moved by up to 0.01 Å, which gained 0.00 eV, and the defect's structures were given the same moves beforehand. The valence-band top is the perfect cell's highest level, moved by r²SCAN's step from its k-point to the true top. The gap of 5.38 eV is HSE06's by our DFT code on r²SCAN's structure, plus the 0.03 eV by which relaxing widened it at the cell's k-point.", "With r²SCAN, VASP also relaxed the states that are stable or nearly so in a larger supercell, of 128 atoms whose images lie 11.9 Å apart, and corrected them likewise. That changed their energies by +0.70 eV at +3, +0.56 eV at +2, +0.58 eV at +1, +0.22 eV at 0, +0.07 eV at −1, +0.07 eV at −2 and +0.16 eV at −3. HSE06 wasn't run in that cell, and its energies at those charges are given the same changes. A still larger cell might move a level by up to as much again, either way.", "As the Fermi level rises through the gap, the defect's charge goes from +3 to +2, then 0, then −1, then −2, then −3. (+3/+2) lies 1.27 eV above the valence-band top and 4.11 eV below the conduction-band bottom. (+2/0) lies 1.36 eV above the valence-band top and 4.02 eV below the conduction-band bottom. It takes more than one electron at once (negative U), and there the charge +1 lies 0.15 eV higher. (0/−1) lies 1.71 eV above the valence-band top and 3.67 eV below the conduction-band bottom. (−1/−2) lies 2.28 eV above the valence-band top and 3.10 eV below the conduction-band bottom. (−2/−3) lies 2.78 eV above the valence-band top and 2.60 eV below the conduction-band bottom.", "Counting from the valence-band top, the study from r²SCAN's energies, in HSE06's gap of 5.35 eV on r²SCAN's structure, has (+3/+2) at 1.18 eV; (+2/0) at 1.35 eV; (0/−1) at 1.52 eV; (−1/−2) unsettled at 2.36 eV; (−2/−3) at 2.99 eV. That study's energy at a charge of −2 isn't plain r²SCAN's, whose self-interaction tends to spread a carrier. The trapped hole's energy is taken from its orbital, as calculated in the same structure without that carrier.", "At a charge of −3, its 4 nearest N (at first 1.87 to 1.96 Å away) move by 0.2 to 0.5 Å outwards. At a charge of −2, with one unpaired electron and 83% of the atoms' spin on two N, its 4 nearest N (at first 1.87 to 1.96 Å away) move by 0.1 to 0.5 Å outwards. At a charge of −1, with two unpaired electrons and 82% of the atoms' spin on three N, its 4 nearest N (at first 1.87 to 1.96 Å away) move by 0.1 to 0.5 Å outwards. At a charge of 0, with one unpaired electron and 86% of the atoms' spin on two N, its 4 nearest N (at first 1.87 to 1.96 Å away) move by up to 0.4 Å outwards and 0.3 Å inwards, and two N have formed a bond of 1.41 Å. At a charge of +2, with one unpaired electron and 74% of the atoms' spin on one N, one N atom nearby moves 1.8 Å, into the empty site, and then has 2 N at 1.41 to 1.52 Å.", "The defect's own relaxation in HSE06 gained 0.06 eV at +3, 0.02 eV at +2, 0.05 eV at +1, 0.01 eV at 0, 0.01 eV at −1, 0.01 eV at −2 and 0.01 eV at −3. With self-interaction taken out, the study in r²SCAN traps a hole 2.99 eV from the valence-band top, at a charge of −2. Methods can differ by half an eV or more on such a carrier, even on one structure.", "At a charge of −2 the defect can capture an electron from the conduction-band bottom, which frees 2.60 eV. The atoms then move, by 1.2 amu^½ Å in mass-weighted distance, and give 0.65 eV to phonons, so the emission peaks at 1.95 eV. Of that relaxation, 0.20 eV is the correction for the cell's size, mostly for the ions' polarisation beyond it. The motion and its forces are only those within the cell. By the forces that set off that motion, the phonons' mean energy is 76 meV, and so the Huang–Rhys factor is 8.5. That makes the band 0.52 eV wide at half its height in the cold, and 0.55 eV at 300 K. The two states' parabolas cross 1.5 eV up, which is the classical barrier to capture without light. Any error in HSE06's gap passes into these energies. Stiff modes rule the phonons' mean energy, so the Huang–Rhys factor is a lower bound. In our one test, HSE06 put the emission of C in GaN 0.6 eV too low.", "The levels on the other sites are only for information, and are from r²SCAN's energies in the first supercell, counted from HSE06's valence-band top. On Al1 it costs 0.21 eV more in mid-gap, and has (0/−1) not settled; (−1/−2) not settled; (−2/−3) at 3.07 eV. On Al4 it costs 0.43 eV more in mid-gap, and has (+3/+2) at 1.11 eV; (+2/0) at 1.56 eV; (0/−1) at 2.01 eV; (−1/−2) unsettled at 2.41 eV; (−2/−3) at 3.17 eV. Another site is within 0.1 eV of the cheapest somewhere in the gap, and its acceptor and deepest levels may differ from the reported site's by over 0.25 eV, so the real crystal may have both sites' levels. So a lower state on another site may have been missed.", "Each charge's spin was chosen at a k-point that splits degenerate levels, and in PBEsol unless another came close there, so a higher one may be the true one. At a charge of +1 the larger supercell changed the energy by far more than is usual, so the two cells may have relaxed to different structures, and the energies and levels there are less sure. Only the nearest neighbours are listed, so longer bonds may be left out. An element's sites are numbered in the order in which the structure lists them.", "The study in r²SCAN has these doubts, which the hybrid hasn't tested. With the Fermi level at the valence-band top, N on Al's site and a distant vacancy of N together cost 0.7 eV less, so there this vacancy may turn into such a pair.", "HSE06 often makes so wide a gap too narrow, by a few tenths of an eV or, in the widest, by over 2 eV, so levels may lie further from one edge or both than is given, and one just inside the true gap may be missed."]}, "run_times": {"this_property": ["Our DFT code, r²SCAN single point (16 atoms, 63 k-points): 8 s on 4 vCPUs (AMD EPYC).", "Our DFT code, HSE06 single point with band energies (16 atoms, 32 k-points, bands at 3 k-points): 47 s on 16 vCPUs (AMD EPYC).", "Our DFT code, r²SCAN single point with band energies (16 atoms, 108 k-points, bands at 4 k-points): 12 s on 4 vCPUs (AMD EPYC).", "Our DFT code, r²SCAN DFPT Γ-point phonons, permittivity and Born charges with their ground state (16 atoms, 63 k-points, further k-points of its own for the field's response): 95 s on 16 vCPUs (Intel Xeon).", "pydefect, finite-size charge corrections, 186 runs: 1 to 4 s each on 4 vCPUs, summing to 6.7 min.", "Its runs, timed or not, include those on the perfect crystal, and the semilocal search for the defect's structures."]}}